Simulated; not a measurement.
{"formula": "KSi2P3", "space_group": "C2/c", "property": "relaxed structure and ground state", "method": {"name": "r²SCANh", "program": "dft", "in_general": "The crystal is relaxed with density functional theory in a plane-wave PAW code, using r²SCANh, a hybrid of r²SCAN with a tenth of exact exchange, with spin. DFT starts from a learned potential's guess (PET-MAD or PET-OMat) where that lies near the starting structure, and from the starting structure too where the guess goes far. A few collinear magnetic orders are tried wherever a moment survives, and the relaxation keeps the starting symmetry unless such an order lowers it. All this is at 0 K, for perfectly ordered crystals, without zero-point energy, spin–orbit coupling, a Hubbard U or long-range dispersion forces. Here r²SCAN relaxes each crystal first and searches its magnetic orders. r²SCANh then relaxes it again on a coarser k-mesh, and its energy is corrected to the usual mesh by the change that r²SCAN shows between the two. That leaves an error of about 2 meV per atom in an insulator, and up to 20 in a metal. Where both functionals give a crystal no moments and a gap of over 0.15 eV, and r²SCAN shows that the coarser mesh displaces its structure, that is corrected in the same way."}, "values": {"volume_Å3_per_atom": 22.57, "density_g_per_cm3": 2.31, "formation_energy_eV_per_atom": -0.449, "band_gap_eV": 1.71, "least_direct_gap_eV": 1.81, "magnetic_order": "none"}, "structure": {"cell": {"a": 10.167, "b": 10.166, "c": 21.119, "beta": 96.93}, "sites": [["K", "8f", 0.079, 0.1876, 0.0677], ["K", "8f", 0.1704, 0.437, 0.4322], ["Si", "4e", 0, 0.0603, 0.25], ["Si", "4e", 0, 0.5643, 0.25], ["Si", "8f", 0.0311, 0.1877, 0.8738], ["Si", "8f", 0.2191, 0.4378, 0.6266], ["Si", "8f", 0.2479, 0.1877, 0.75], ["P", "8f", 0.0787, 0.313, 0.564], ["P", "8f", 0.1023, 0.4308, 0.1852], ["P", "8f", 0.1152, 0.0559, 0.6839], ["P", "8f", 0.1348, 0.1938, 0.3148], ["P", "8f", 0.1484, 0.3195, 0.8161], ["P", "8f", 0.1719, 0.0624, 0.936]], "relaxed_in": "r²SCANh", "starting_structure": "a measured one from the Crystallography Open Database", "before_relaxation": {"space_group": "C2/c", "cell": {"a": 10.133, "b": 10.138, "c": 21.118, "beta": 96.88}, "sites": [["K", "8f", 0.079, 0.1879, 0.067], ["K", "8f", 0.1706, 0.4373, 0.433], ["Si", "4e", 0, 0.061, 0.25], ["Si", "4e", 0, 0.564, 0.25], ["Si", "8f", 0.031, 0.1875, 0.8736], ["Si", "8f", 0.2192, 0.4375, 0.6266], ["Si", "8f", 0.2484, 0.1877, 0.75], ["P", "8f", 0.0787, 0.3125, 0.5639], ["P", "8f", 0.1013, 0.4301, 0.1847], ["P", "8f", 0.1156, 0.0556, 0.6838], ["P", "8f", 0.134, 0.1953, 0.3153], ["P", "8f", 0.1488, 0.3195, 0.8164], ["P", "8f", 0.1718, 0.0623, 0.9361]]}}, "measured": ["Measured at an unlisted temperature: a = 10.133 Å, b = 10.138 Å, c = 21.118 Å and β = 96.88° (Feng et al., Journal of Solid State Chemistry, 2013; COD 1562574). The relaxed volume is 0.6% larger. In the measured cell, the relaxed fractional coordinates put every atom within 0.03 Å of its measured place."], "notes_on_the_results": {"notes": ["Relaxed KSi₂P₃: space group C2/c, 48 atoms in the primitive cell, 22.57 Å³ per atom, 2.31 g/cm³", "Neighbours: K1 and K2 have 8 P at 3.29 to 3.60 Å and 2 K at 3.59 to 3.60 Å. Si1, Si2 and Si5 have 4 P at 2.26 to 2.27 Å [SiP₄ tetrahedron, angles 105 to 117°]. Si3 and Si4 have 4 P at 2.22 to 2.25 Å [SiP₄ tetrahedron, angles 108 to 115°]. P1 and P6 have 2 Si at 2.22 Å (108° apart) and 4 K at 3.29 to 3.60 Å. P2, P3, P4 and P5 have 3 Si at 2.25 to 2.27 Å and 2 K at 3.47 to 3.49 Å. The shortest Si–Si distance is 3.56 Å.", "Formation energy: −0.449 eV per atom, from bcc K (space group Im-3m), Si (space group Fd-3m) and black P (space group Cmce; measured enthalpies usually start from red P or else from white P, which lies higher).", "Magnetism: no moments.", "r²SCAN had relaxed the crystal to 22.62 Å³ per atom.", "Band gap (r²SCANh): 1.71 eV, indirect, from a point near k = (0.27, 0.27, 0) to Γ. At their nearest, the two edges' k-points lie 0.23 Å⁻¹ apart. The least direct gap is 1.81 eV, at Γ. On this structure r²SCAN's gap is 1.21 eV, and its least direct gap is 1.31 eV. Here k is in the reciprocal axes of the conventional cell."]}, "run_times": {"this_calculation": ["The learned potential PET-MAD, first guess at the structure, which DFT may not use (48 atoms): 13 s on 4 vCPUs (AMD EPYC).", "r²SCAN single point, 4 runs (48 atoms): from 7 s (9 k-points) to 24 s (48 k-points) on 16 vCPUs (AMD EPYC), summing to 63 s.", "r²SCAN relaxation (48 atoms, 15 k-points, 5 steps): 17 s on 16 vCPUs (AMD EPYC).", "r²SCANh relaxation (48 atoms, 9 k-points, 4 steps): 1.8 min on 32 vCPUs (Intel Xeon).", "r²SCAN single point with band energies, 3 runs (48 atoms, 15 k-points): from 20 s (bands at 25 k-points) to 33 s (bands at 41 k-points) on 16 vCPUs, summing to 78 s.", "r²SCANh single point with band energies (48 atoms, 9 k-points, bands at 1 k-point): 59 s on 32 vCPUs (AMD EPYC).", "Together these used 2.2 vCPU-hours."]}}